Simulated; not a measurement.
{"formula": "KFePdO4", "space_group": "P2/m", "property": "altermagnetism and spin splitting", "method": {"name": "r²SCAN+U (U = 2.5 eV on Fe)", "program": "dft", "known_error": "Its classing of a given order agreed with a second analysis for all 137 antiferromagnets in our tests, so it is as sure as the calculated order and structure."}, "notes": ["The remaining notes are on the crystal's structure and ground state.", "In our tests on oxides, the gap in r²SCAN with a U missed measured ones by 0.5 eV on average, and was about as often too wide as too narrow.", "r²SCAN+U can choose the wrong magnetic order, or give one to a crystal that really has none."], "structure": {"cell": {"a": 5.227, "b": 3.055, "c": 6.494, "beta": 106.03}, "sites": [["K", "1a", 0, 0, 0], ["Fe", "1g", 0.5, 0, 0.5], ["Pd", "1f", 0, 0.5, 0.5], ["O", "2m", 0.2159, 0, 0.6631], ["O", "2n", 0.2748, 0.5, 0.3341]], "relaxed_in": "r²SCAN+U (U = 2.5 eV on Fe)", "starting_structure": "a calculated one, made by putting other elements into a structure from the Materials Project or the Crystallography Open Database and relaxing it with the learned potential PET-OMat"}, "values": {"is_altermagnet": false, "largest_spin_moment_within_a_sphere_μB": 4.02}, "ground_state": {"method": "r²SCAN+U", "program": "dft", "energy_above_hull_meV_per_atom": 0, "magnetic_order": "antiferromagnetic"}, "notes_on_the_results": {"notes": ["In the calculated order, spins are parallel out to 3.06 Å, and opposed in all of the Fe–Fe pairs at 5.23 Å and in all at 6.05 Å. The real crystal's pattern can be another.", "It isn't an altermagnet, since a translation takes one spin's atoms to the other's, which makes the two spins' bands the same at every k-point. None of the orders that were searched is one.", "The remaining notes are on the crystal's structure and ground state.", "The crystal's relaxation began in space group P-1 with 7 atoms in the primitive cell, and ended within 0.03 Å of the higher symmetry of space group P2/m."]}}